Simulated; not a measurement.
{"formula": "Mn2Ru(CN)6", "space_group": "P-31m", "property": "effective masses", "method": {"name": "r²SCAN without spin–orbit coupling or phonons, as the bare bands' conductivity masses, averaged over each edge's carriers at 300 K", "program": "The DFT code and BoltzTraP2 26.3.1", "known_error": "We have no test on magnets, whose masses depend strongly on the functional."}, "notes": ["A carrier's mass is the harmonic mean over directions.", "The distance to the next band is the least at one k-point, among the states within 0.1 eV of the edge.", "The moments are held in their order, which a real crystal may have lost at 300 K. Another order, even of nearly the same energy, can halve or double a heavy mass.", "The remaining notes are on the crystal's structure and ground state.", "r²SCAN can choose the wrong magnetic order, or give one to a crystal that really has none."], "caution": "The crystal's structure or ground state is in some doubt; see the notes after the results.", "structure": {"cell": {"a": 6.022, "c": 6.742}, "sites": [["Mn", "2c", "1/3", "2/3", 0], ["Ru", "1b", 0, 0, 0.5], ["C", "6k", 0.2577, 0, 0.3133], ["N", "6k", 0.3885, 0, 0.1842]], "relaxed_in": "r²SCAN", "starting_structure": "a calculated one from the Open Quantum Materials Database"}, "values": {"electron_mass_mₑ": 1.2, "electron_masses_by_direction_mₑ": {"in the ab plane": 1.4, "along c": 0.9}, "electron_density_of_states_mass_mₑ": 2.5, "effective_density_of_conduction_states_at_300_K_per_cm3": 1e+20, "distance_to_the_next_conduction_band_of_its_spin_eV": 0.17, "hole_mass_mₑ": 2.2, "hole_masses_by_direction_mₑ": {"in the ab plane": 3.6, "along c": 1.2}, "hole_density_of_states_mass_mₑ": 5.8, "effective_density_of_valence_states_at_300_K_per_cm3": 3.5e+20, "distance_to_the_next_valence_band_of_its_spin_eV": 0.0}, "ground_state": {"method": "r²SCAN", "program": "dft", "energy_above_hull_meV_per_atom": 149, "magnetic_order": "antiferromagnetic"}, "notes_on_the_results": {"notes": ["Two bands of one spin meet at the valence top.", "The magnetic cell is twice as large as the crystal's primitive cell. That folds the bands, so the next band can be the same one, brought from another wavevector.", "The remaining notes are on the crystal's structure and ground state.", "Without a U, the gap in r²SCAN of a compound with moments on an open d shell can be several times too narrow."]}, "run_times": {"this_property": ["r²SCAN single point with band energies, 7 runs (30 atoms, 96 k-points, spin-polarised): from 13 s (bands at 1 k-point) to 83 s (bands at 320 k-points) on 16 vCPUs (AMD EPYC), summing to 6.0 min.", "BoltzTraP2, band interpolation and Boltzmann transport (30 atoms, 20 bands, 634 irreducible k-points): 29 s on 4 vCPUs (AMD EPYC).", "Together these used 97 vCPU-minutes."]}}